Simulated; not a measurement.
{"formula": "Rh2O3", "space_group": "Pbcn", "property": "Raman spectrum", "method": {"name": "harmonic modes at Γ, from force constants, Born charges and Raman tensors by perturbation theory in r²SCAN, with Placzek's formula for a powder's areas at 532 nm and 300 K, off resonance", "program": "The DFT code, with our own scripts for the modes, their symmetries and their areas", "known_error": "In our tests on 40 insulators, half of 110 measured Raman lines were met within 1.4%, and nine in ten within 7%; the line of largest area was the one that is measured strongest in 8 of 10 crystals (whose spectra we took from memory), and no efficiency was set against a measured one."}, "notes": ["Strongest means of largest area. Widths aren't calculated, and a narrow line may stand taller.", "Only a few kinds of bond are examined in naming a mode's motion, so it may also stretch others.", "The remaining notes are on the crystal's structure and ground state.", "The measured crystal that matches it was made under high pressure, and may be only metastable at normal pressure."], "caution": "Some of these results are doubtful; see the notes after them.", "values": {"lines_allowed_by_symmetry": 30, "strongest_line_cm-1": 266, "strongest_line_percent_of_area": 34, "strongest_line_efficiency_1e-9_per_cm_per_sr": 6100, "total_efficiency_1e-9_per_cm_per_sr": 18000, "lines": [{"frequency_cm-1": 182, "symmetry": "B3g", "area_percent_of_strongest": "<1", "kinetic_energy_and_motion": "Rh 93%"}, {"frequency_cm-1": 186, "symmetry": "B1g", "area_percent_of_strongest": "<1", "kinetic_energy_and_motion": "Rh 94%"}, {"frequency_cm-1": 217, "symmetry": "B3g", "area_percent_of_strongest": 45, "kinetic_energy_and_motion": "Rh 87%"}, {"frequency_cm-1": 222, "symmetry": "Ag", "area_percent_of_strongest": 13, "kinetic_energy_and_motion": "Rh 86%"}, {"frequency_cm-1": 240, "symmetry": "B3g", "area_percent_of_strongest": "<1", "kinetic_energy_and_motion": "Rh 96%"}, {"frequency_cm-1": 259, "symmetry": "B1g", "area_percent_of_strongest": 4, "kinetic_energy_and_motion": "Rh 99%"}, {"frequency_cm-1": 266, "symmetry": "Ag", "area_percent_of_strongest": 100, "kinetic_energy_and_motion": "Rh 97%"}, {"frequency_cm-1": 267, "symmetry": "B2g", "area_percent_of_strongest": "<1", "kinetic_energy_and_motion": "Rh 96%"}, {"frequency_cm-1": 281, "symmetry": "B1g", "area_percent_of_strongest": "<1", "kinetic_energy_and_motion": "Rh 95%"}, {"frequency_cm-1": 282, "symmetry": "B2g", "area_percent_of_strongest": 5, "kinetic_energy_and_motion": "Rh 97%"}, {"frequency_cm-1": 288, "symmetry": "Ag", "area_percent_of_strongest": 2, "kinetic_energy_and_motion": "Rh 95%"}, {"frequency_cm-1": 317, "symmetry": "B2g", "area_percent_of_strongest": "<1", "kinetic_energy_and_motion": "Rh 97%"}, {"frequency_cm-1": 416, "symmetry": "B3g", "area_percent_of_strongest": 14, "kinetic_energy_and_motion": "O 99%"}, {"frequency_cm-1": 420, "symmetry": "B1g", "area_percent_of_strongest": "<1", "kinetic_energy_and_motion": "O 99%"}, {"frequency_cm-1": 459, "symmetry": "Ag", "area_percent_of_strongest": 7, "kinetic_energy_and_motion": "O 89%"}, {"frequency_cm-1": 480, "symmetry": "B2g", "area_percent_of_strongest": 5, "kinetic_energy_and_motion": "O 96%"}, {"frequency_cm-1": 493, "symmetry": "B3g", "area_percent_of_strongest": 9, "kinetic_energy_and_motion": "O 93%"}, {"frequency_cm-1": 525, "symmetry": "B1g", "area_percent_of_strongest": "<1", "kinetic_energy_and_motion": "O 95%"}, {"frequency_cm-1": 530, "symmetry": "B3g", "area_percent_of_strongest": 11, "kinetic_energy_and_motion": "O 95%; stretches Rh–O"}, {"frequency_cm-1": 547, "symmetry": "Ag", "area_percent_of_strongest": 32, "kinetic_energy_and_motion": "O 95%; stretches Rh–O"}, {"frequency_cm-1": 556, "symmetry": "Ag", "area_percent_of_strongest": 14, "kinetic_energy_and_motion": "O 100%; stretches Rh–O"}, {"frequency_cm-1": 561, "symmetry": "B2g", "area_percent_of_strongest": 2, "kinetic_energy_and_motion": "O 98%; stretches Rh–O"}, {"frequency_cm-1": 565, "symmetry": "B1g", "area_percent_of_strongest": "<1", "kinetic_energy_and_motion": "O 100%; stretches Rh–O"}, {"frequency_cm-1": 572, "symmetry": "Ag", "area_percent_of_strongest": 24, "kinetic_energy_and_motion": "O 96%; stretches Rh–O"}, {"frequency_cm-1": 578, "symmetry": "B3g", "area_percent_of_strongest": 1, "kinetic_energy_and_motion": "O 91%; stretches Rh–O"}, {"frequency_cm-1": 583, "symmetry": "B1g", "area_percent_of_strongest": 4, "kinetic_energy_and_motion": "O 96%; stretches Rh–O"}, {"frequency_cm-1": 585, "symmetry": "B2g", "area_percent_of_strongest": "<1", "kinetic_energy_and_motion": "O 97%; stretches Rh–O"}, {"frequency_cm-1": 594, "symmetry": "B2g", "area_percent_of_strongest": "<1", "kinetic_energy_and_motion": "O 99%; stretches Rh–O"}, {"frequency_cm-1": 653, "symmetry": "B3g", "area_percent_of_strongest": "<1", "kinetic_energy_and_motion": "O 97%; stretches Rh–O"}, {"frequency_cm-1": 659, "symmetry": "B1g", "area_percent_of_strongest": "<1", "kinetic_energy_and_motion": "O 98%; stretches Rh–O"}], "optical_modes_by_where_symmetry_allows_them": {"Raman": "7Ag + 8B1g + 7B2g + 8B3g", "infrared": "7B1u + 6B2u + 7B3u", "neither Raman nor infrared": "7Au"}, "mean_electronic_permittivity": 14.79}, "structure": {"cell": {"a": 7.265, "b": 5.183, "c": 5.389}, "sites": [["Rh", "8d", 0.1063, 0.2497, 0.0308], ["O", "4c", 0, 0.5511, 0.25], ["O", "8d", 0.1512, 0.1062, 0.3872]], "relaxed_in": "r²SCAN", "starting_structure": "a measured one from the Crystallography Open Database"}, "ground_state": {"method": "r²SCAN", "program": "dft", "energy_above_hull_meV_per_atom": 0, "magnetic_order": "none"}, "notes_on_the_results": {"notes": ["In the vibration at 266 cm⁻¹, with the largest move of an atom taken as 0.1 Å, the first-order changes of length include −0.05 to +0.07 Å for Rh–O (1.99 to 2.11 Å long, and changing most at 2.06).", "For the three strongest lines, the sites with at least 15% of the kinetic energy are: Rh (97%) in the Ag line at 266 cm⁻¹; Rh (87%) in the B3g line at 217 cm⁻¹; O2 (78%) and O1 (17%) in the Ag line at 547 cm⁻¹. An element's sites are numbered in the structure's order.", "With a least direct gap of only 0.98 eV in r²SCAN, the Raman strengths are rough, and in our test a gap of 1.2 eV gave ZnO the wrong strongest line. They grow fast as a gap narrows, so any error in the gap shows in them, and a laser of 2.33 eV that is near the real gap, or above it, gives other strengths, by resonance.", "A separate calculation of its harmonic spectrum, by frozen waves, found no imaginary mode at its own wavevectors.", "The remaining notes are on the crystal's structure and ground state.", "In our tests on compounds of Rh, Ir, Pd, Pt or Au with oxygen or a halogen, so narrow a gap in r²SCAN was typically 45 to 65% narrower than HSE06's, which may itself be too wide."]}, "run_times": {"this_property": ["r²SCAN DFPT Γ-point phonons, permittivity and Born charges with their ground state (20 atoms, 120 k-points, further k-points of its own for the field's response): 73 s on 16 vCPUs (AMD EPYC).", "r²SCAN DFPT Raman tensors and χ⁽²⁾ with their ground state (20 atoms, 100 k-points, further k-points of its own for the field's response): 3.0 min on 16 vCPUs (Intel Xeon).", "Together these used 68 vCPU-minutes."]}}